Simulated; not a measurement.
{"formula": "BaSnOS", "space_group": "Pbcm", "property": "spin–orbit splittings at the band edges", "method": {"name": "r²SCAN with spin–orbit coupling", "program": "dft", "known_error": "In our tests on 11 semiconductors with no atom heavier than tellurium, r²SCAN's split-off energies were typically 5% under the measured ones (in Carrier and Wei, arXiv:cond-mat/0403409), while its gaps are usually too narrow, and its spin splittings have had only one test against measurement (Sakano et al., arXiv:1205.3005)."}, "notes": ["The bands, and so the gap, were made self-consistent with spin–orbit coupling, with no atom moved.", "The crystal has an inversion, which with time reversal keeps every level twofold, so no band's spins are split.", "Coordinates of k are in the reciprocal axes of the conventional cell.", "The remaining notes are on the crystal's structure and ground state.", "The gap in r²SCAN+rVV10 is typically 20 to 30% too narrow, by our tests."], "structure": {"cell": {"a": 5.634, "b": 12.519, "c": 5.863}, "sites": [["Ba", "4d", 0.1821, 0.1056, 0.25], ["Sn", "4d", 0.4049, 0.8324, 0.25], ["O", "4c", 0.4057, 0.25, 0], ["S", "4d", 0.3052, 0.4883, 0.25]], "relaxed_in": "r²SCAN+rVV10", "starting_structure": "a calculated one from the Open Quantum Materials Database"}, "values": {"r²SCAN_gap_without_the_coupling_eV": 2.95, "r²SCAN_gap_with_the_coupling_eV": 2.94, "valence_top_at": "near k = (0.42, 0, 0)", "conduction_bottom_at": "zone-boundary point k = (0.5, 0, 0)", "valence_spin_splitting_meV": 0, "valence_spin_splitting_coefficient_α_eV_Å": 0, "conduction_spin_splitting_meV": 0, "conduction_spin_splitting_coefficient_α_eV_Å": 0}, "ground_state": {"method": "r²SCAN+rVV10", "program": "dft", "energy_above_hull_meV_per_atom": 65, "magnetic_order": "none"}, "notes_on_the_results": {"notes": ["Without the coupling, neither edge is a threefold level that lies clear of the other bands, so no split-off energy is given.", "The remaining notes are on the crystal's structure and ground state.", "The crystal's relaxation began in space group Pbca with 32 atoms in the primitive cell, and ended within 0.03 Å of the higher symmetry of space group Pbcm."]}, "run_times": {"this_property": ["r²SCAN single point, 2 runs (16 atoms): 9 s (24 k-points) and 21 s (100 k-points) on 4 vCPUs (AMD EPYC).", "r²SCAN single point with band energies (16 atoms, 24 k-points, bands at 57 k-points): 11 s on 16 vCPUs (AMD EPYC).", "r²SCAN single point with band energies (16 atoms, 24 k-points, bands at 17 k-points): 18 s on 4 vCPUs (AMD EPYC).", "r²SCAN+SOC single point with band energies (16 atoms, 24 k-points, with a search for the band edges over many further k-points): 17 s on 16 vCPUs (AMD EPYC).", "Together these used 11 vCPU-minutes."]}}